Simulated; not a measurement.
{"formula": "PdPt2Bi2", "space_group": "R-3m", "property": "optical response and colour of a metal", "method": {"name": "r²SCAN", "program": "dft", "known_error": "In our tests on 21 metals, its reflectance near 633 nm missed the measured one by 4 percentage points in the median, but by 19 to 28 in copper, TiN and AuAl₂, and in an earlier test by 38 in VN."}, "notes": ["The spectrum is that of independent particles, without local fields or spin–orbit coupling. The free electrons' damping isn't calculated, but taken as 0.1 eV. The transitions between bands are smeared by 0.1 eV, and their lifetimes, which would smooth peaks and dips, are left out.", "A reflectance is a flat surface's at normal incidence, and the colour is that of its mirror reflection in daylight. They and ε are means over polarisations. The film is free-standing and has that mean ε, and the sunlight is AM1.5G. The sphere is far smaller than the wavelength, and a value for a range is a mean over photon energy.", "The lowest plasmon is taken as the first energy at which ε₁ rises through zero with an ε₂ under 2, or under 5 if that zero is sharp. The strongest peak of energy loss can lie far higher. Over 8 eV ε₁ often grazes zero, so the plasmon can be many eV wide, and another zero could have counted. Its energy hasn't been tested against measurement."], "structure": {"cell": {"a": 4.199, "c": 21}, "sites": [["Pd", "3a", 0, 0, 0], ["Pt", "6c", 0, 0, 0.1352], ["Bi", "6c", 0, 0, 0.4081]], "relaxed_in": "r²SCAN", "starting_structure": "a calculated one from the Alexandria database"}, "values": {"unscreened_plasma_energy_of_free_electrons_eV": 6.72, "least_unscreened_plasma_energy_over_polarisations_eV": 5.22, "polarisation_of_plasmon_and_onset": "across c", "lowest_plasmon_eV": 13.32, "interband_onset_eV": null, "reflectance_percent": {"450 nm": 55, "550 nm": 64, "633 nm": 68, "650 nm": 68}, "permittivity_at_633_nm": {"ε1": -13, "ε2": 19}, "interband_ε2": {"0.5 eV": 49, "0.75 eV": 56, "1 eV": 38, "1.25 eV": 31, "1.5 eV": 23, "2 eV": 17, "3 eV": 12, "5 eV": 6.9}, "plasmonic_quality_−ε1/ε2_at_633_nm": 0.69, "colour_CIELAB": {"L*": 84, "a*": 0, "b*": 8, "C*": 8}, "sunlight_absorbed_by_an_opaque_piece_percent": 30, "daylight_through_a_10_nm_film_percent": 26, "width_of_hyperbolic_range_eV": 0.0, "absorption_of_a_small_sphere_in_water_um2_per_um3": {"400 to 700 nm": 18, "700 to 1350 nm": 3.7}, "mean_interband_ε2_from_800_to_2500_nm": 40}, "ground_state": {"method": "r²SCAN", "program": "dft", "energy_above_hull_meV_per_atom": 14, "magnetic_order": "none"}, "notes_on_the_results": {"notes": ["The free electrons' plasma energy is 6.72 eV (7.4 across c and 5.2 along c). The plasmon is given for light polarised across c, where the crystal conducts best. With the transitions between bands, the lowest plasmon lies at 13.32 eV, where that polarisation's ε₁ rises through zero and ε₂, with the free electrons' part, is 1.5.", "Up to 8 eV, the mean ε₂ of the transitions between bands has a local peak of 58 at 0.7 eV. For light polarised across c, the ε₂ of the transitions between bands is already over 1 at 0.3 eV, the lowest energy that is looked at, so no onset is given. A clear window, in which it stays under 1 just above the plasmon, is looked for only where the plasmon lies under 5 eV.", "At 633 nm, depending on the polarisation, it reflects 71% across c and 62% along c, a contrast of 9 points.", "The absorption of a small sphere of it in water has no strong, clear peak between 0.5 and 5 eV, but rises to 73 μm² per μm³ by 5 eV. The sphere's plasmon needs ε₁ near −3.5 and a small ε₂."]}, "run_times": {"this_property": ["r²SCAN single point with independent-particle optics (5 atoms, 578 k-points, 46 empty bands): 35 min on 4 vCPUs (AMD EPYC)."]}}